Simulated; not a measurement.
{"film": "amorphous InGaZnO₄", "defect": "an oxygen vacancy", "method": "Plane-wave PAW DFT in VASP 6.6.1, with the potentials In_d, Ga_d_GW, Zn, O and H, at 450 eV, in a periodic amorphous cell of about 72 metal atoms, made self-consistent at the one k-point (¼, ¼, ¼). Each run begins with a rough one in PBEsol, which in a charged cell gives a BRMIX warning, as it starts from neutral atoms. Every run is a single point at a structure that r²SCAN relaxed in our DFT code, in a cell that a learned potential had quenched. A defect's structure is a minimum from a search about one site. It needn't be the lowest there, nor its charge the stable one. The cell has one defect for about 100 O, and a uniform background cancels any charge. Its O are matched to the perfect film's by the least movement, which also names any vacant site, and a distance from the defect is from the nearest of that site and its H. r²SCAN and LAK are meta-GGAs, and HSE06 is a screened hybrid. A shift is a core electron's binding energy, as XPS sees it, less its element's mean in the perfect cell. An initial-state shift has no hole, and is that of the depth of r²SCAN's 1s level, for the metals too. A shift with the hole comes from the cost in total energy of taking an electron from one atom's O 1s, In 3d, Ga 2p or Zn 2p shell and out of the cell, while the valence electrons relax, without spin, and the atoms and the other core electrons are held. That cost less the 1s level's depth is set against its mean over eight O, or two atoms of that metal, drawn at random from the perfect cell, and the difference is added to the initial-state shift. A defect's cell is aligned with the perfect one on the levels of the half of the atoms that lie furthest from the defect. The atoms described are any hydroxyl's O, the nearest metal to any H on metal and, where electrons are trapped, the nearby metal or pair of metals whose spheres gain most s electrons in r²SCAN. Beside an H, those must also match the metals that hold the electrons in our DFT code. If that leaves no O or no metal, the most changed one is added, which is that within 4 Å whose 1s level the defect moves most, up or down. In, Ga and Zn count as bonded to O within 2.65, 2.35 and 2.5 Å, and to H within 2.45, 2.2 and 2.25, and H to O within 1.3.", "film's_making": "The film is modelled by 8 cubic, periodic and stoichiometric cells of 168 atoms, with no surface and no hydrogen of their own. A learned potential cooled each from a melt, at 10 K/ps from 1,900 to 700 K, at no pressure. r²SCAN relaxed the cells to zero pressure, though a cube keeps a shear stress of about 1 GPa, and aged them: it put a vacancy (neutral, and +2) or a proton at each O, or a hydride beside each metal atom, relaxed, undid that and relaxed again, and kept any form that was over 0.04 eV lower with no O–O or metal–metal bond. A wider search can still find lower ones. A sputtered or ALD film isn't made so, and its structure may differ.", "known_errors": "An initial-state shift can have the wrong sign beside a defect: in our first 450 or so defects, r²SCAN's hole added 0.4 to 1.0 eV at a hydroxyl, and took 0.3 to 1.0 eV from a metal with trapped electrons, 0.2 ± 0.1 from a hydride's metal and 0.1 ± 0.2 from an O beside a vacancy. Beside a charged defect that was alone, with no free carriers, the shifts would be roughly 0.2 eV higher for each positive charge and lower for each negative one, which can be 100% of them, and that isn't added. The few drawn atoms leave the zero of the shifts with a hole unsure by about 0.04 eV, or 8% of a shift of 0.5 eV. In five defects' cells, a cutoff of 600 eV or four k-points moved r²SCAN's shifts by at most 0.01 eV, or 2% of their mean size. Between gases, such shifts were within about 5% of those of PySCF with all electrons, though each metal had only two or three gases. No larger cell was tried, and no second code has repeated a film.", "lab_check": "Against hydroxyls' measured O 1s shifts in eight crystalline hydroxides and oxyhydroxides, r²SCAN's were 14% (0.16 eV) off on average, mostly too small, which passes our bar of 25%. LAK's and HSE06's were 12% off. In amorphous InGaZnO₄, ZnGa₂O₄ and ZnAl₂O₄, seven separations of O 1s from a metal's line, less the same in that metal's own oxide, were 92% (0.23 eV) off in r²SCAN, which misses that bar, though the sources themselves scatter by 0.1 to 0.3 eV. The shifts of metal–metal bonds in GaSe and InSe had the right sign and were 33% too small, but are too few for a test. No shift at a vacancy or a hydride was checked.", "series": "XPS shifts: oxygen vacancies in amorphous InGaZnO₄", "cell": {"name": "cell 4, site 162", "atoms_with_no_defect": "In24 Ga24 Zn24 O96", "side_Å": 12.96, "film's_density_g/cm³": 5.84}, "charge": "+2", "metals_about_the_vacant_site_in_the_perfect_film": "InGa2Zn", "atoms_within_4_Å_of_the_defect_or_described_below,_by_their_numbers_in_this_cell,_xyz_in_Å": "the vacant site: 0.00 0.00 0.00; O 114: 0.03 0.67 -1.91; Ga 39: -0.81 1.90 -0.74; O 159: 0.21 -2.17 -0.36; Ga 27: -0.10 -1.16 -1.91; In 6: -0.46 -1.55 1.67; O 158: -1.21 1.92 1.17; O 74: 1.66 -1.09 1.71; Zn 57: 2.35 0.61 1.19; O 160: 2.81 0.53 -0.62; O 155: 0.90 2.83 -0.36; O 163: -2.61 1.28 -0.96; O 157: -2.50 -1.35 1.26; O 110: -0.55 0.07 3.14; In 7: -3.00 0.68 1.15; O 112: -1.82 -1.51 -2.46; Ga 45: -0.04 1.87 2.93; Ga 29: 2.35 2.18 -1.35; In 12: 2.37 -2.53 0.36; O 134: 1.73 2.07 2.22; O 95: 1.01 -1.82 -3.23; O 138: -0.80 3.26 -2.18", "atoms": [{"line": "O 1s of atom 138", "is": "the most changed O within 4 Å", "neighbours_(and_how_many_O_each_metal_has)": "Ga at 1.98 Å (5 O), In at 2.08 Å (4 O), In at 2.16 Å (6 O), In at 2.32 Å (7 O)", "from_the_defect_Å": 4.0, "in_the_perfect_film": "Ga at 1.90 Å (6 O), In at 2.03 Å (4 O), In at 2.09 Å (6 O)", "moved_from_there_Å": 0.92, "initial-state_shift_in_r²SCAN_eV": -0.02, "of_which_the_change_from_the_perfect_film_eV": 0.55, "shift_with_the_hole_eV": {"r²SCAN": -0.19, "LAK": -0.22, "HSE06": -0.17}}, {"line": "Zn 2p of atom 57", "is": "the most changed metal within 4 Å", "neighbours": "O at 1.87, 1.89 and 1.91 Å; nearest metal Ga at 2.98 Å", "from_the_defect_Å": 2.7, "in_the_perfect_film": "O at 1.91, 1.99, 2.00 and 2.03 Å; nearest metal Ga at 2.98 Å", "moved_from_there_Å": 0.68, "initial-state_shift_in_r²SCAN_eV": 0.76, "of_which_the_change_from_the_perfect_film_eV": 0.75, "shift_with_the_hole_eV": {"r²SCAN": 0.69, "LAK": 0.66, "HSE06": 0.73}}], "other_atoms_within_4_Å": {"columns": "the atom (and its neighbours), its distance from the defect in Å, its initial-state shift in r²SCAN, and the change in that from the perfect film, in eV", "rows": ["O 114 (InGa2) 2.02 0.06 0.17", "Ga 39 (5 O, was 6 O) 2.19 0.10 0.54", "O 159 (In2GaZn, was InGaZn) 2.21 0.44 0.43", "Ga 27 (4 O) 2.23 -0.01 -0.09", "In 6 (5 O, was 6 O) 2.33 0.45 0.41", "O 158 (In2Ga2) 2.56 0.29 0.10", "O 74 (In2Zn2) 2.62 0.60 0.10", "O 160 (InGaZn) 2.93 0.23 0.37", "O 155 (InGa3) 2.99 0.16 0.42", "O 163 (In2Ga) 3.07 -0.25 0.40", "O 157 (In2Ga) 3.11 0.20 0.26", "O 110 (InGa2) 3.19 0.20 0.08", "In 7 (5 O) 3.29 0.32 0.12", "O 112 (InGa2) 3.42 0.10 0.30", "Ga 45 (5 O) 3.47 0.31 -0.02", "Ga 29 (4 O) 3.48 0.11 0.22", "In 12 (5 O) 3.48 0.53 -0.20", "O 134 (Ga2Zn2) 3.50 0.76 0.06", "O 95 (Ga2Zn) 3.84 0.32 0.04"]}, "initial-state_shifts_in_r²SCAN_of_the_cell's_95_O": {"mean_change_from_the_perfect_film_of_the_13_within_4_Å_eV": 0.25, "greatest_eV": {"here": 1.09, "at_the_same_sites_in_the_perfect_film": 1.13}, "number_over_+0.8_eV": {"here": 1, "at_the_same_sites_in_the_perfect_film": 1}}, "rough_addition_to_the_shifts_beside_the_defect_if_it_were_alone,_with_no_background_or_free_carriers,_as_a_point_charge_in_the_film's_calculated_static_permittivity_eV": 0.4, "mean_seconds_for_one_hole_on_16_vCPUs,_with_the_last_two_starting_from_r²SCAN's_orbitals": {"the start in PBEsol": 316, "r²SCAN": 510, "LAK": 547, "HSE06": 2922}, "run_times": ["r²SCAN ground state, with core levels and field gradients, in VASP, 2 runs (167 to 168 atoms): 685 to 1,881 s each on 16 vCPUs (AMD EPYC, Intel Xeon).", "single points with a core hole in r²SCAN, then LAK, then HSE06, in VASP, 2 runs (167 atoms): 4,209 to 4,386 s each on 16 vCPUs (AMD EPYC).", "LAK ground state, with core levels and field gradients, in VASP (167 atoms): 803 s on 16 vCPUs (AMD EPYC).", "HSE06 ground state, with core levels and field gradients, in VASP (167 atoms): 2,304 s on 16 vCPUs (Intel Xeon)."]}